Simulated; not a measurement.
{"title": "Selective deposition: the packing of a layer of pyridine on bare Pt(111)", "series": [{"series": "Selective deposition: a layer of pyridine on each surface", "what_changes": "the surface"}, {"series": "Selective deposition: a layer of each inhibitor on bare Pt(111)", "what_changes": "the inhibitor"}], "layer": "a layer of C₅H₄N from pyridine, held by C–Pt and N–Pt bonds", "equation": "pyridine → C₅H₄N* + ½ H₂", "notation": "A star marks what is bound to the surface.", "method": {"slab": "The slab was cut from the bulk crystal, with 4 atomic layers. The lowest 2 are held at the bulk's places. Its pattern was then repeated in a wider cell. For this record DFT relaxed all but the 50 held atoms of the slab's 100 (Pt₁₀₀), in a periodic cell of 13.88 by 13.88 Å at 120° (1.67 nm²) that is 25 Å high.", "dft": "Plane-wave PAW DFT, with a cutoff of 570 eV (around which the plane waves fade out), a 2×2 mesh of k-points shifted from Γ by 0.5 and 0.5 of a step, Gaussian smearing of 0.2 eV and a dipole correction. Each gas is one molecule in a box, at the same cutoff. Structures were converged on r²SCAN+rVV10's own forces, nearly always to 0.04 eV/Å, and to 0.1 unless a doubt says otherwise, by our optimiser, in which a learned potential only chooses the next point. Each energy is then a single point with a search for lower electronic states, magnetic ones included. The values in optB88-vdW, rev-vdW-DF2 and RPBE are such single points on r²SCAN+rVV10's structures, and not those methods' own minima or saddles. RPBE has no dispersion term, so can put a state that dispersion binds, as it does a large adsorbed molecule, far too high.", "form": "Its form is the product of a first reaction on the clean face: scission of one of its C–H bonds. Our rule on r²SCAN+rVV10's rates picked it as the likeliest to last, of the forms that were calculated. The hydrogen that it leaves on the face is taken to go as H₂, with no barrier calculated. The fragment may well go on to lose more, which this layer leaves out.", "search": "Molecules were added one at a time, from 789 starts in all, which the potential PET-MAD (PET-MAD-S 1.6, learned from r²SCAN without spin), with D3(BJ) added, relaxed and ranked. The molecules could change their sites, and evenly spaced starts were tried too. The best were also annealed from 450 K with a second learned potential. At each listed coverage DFT took a few steps from the best few of each search, and relaxed the lowest. A lower packing may exist."}, "known_errors": ["This method's transition states missed our check against measurements: r²SCAN+rVV10 put 18 of 19, mostly of small molecules on silicon and metals, lower against the gas than experiments do, and was off by 0.38 eV on average (76% of their mean size, or 3.7 decades in a rate at 250 °C), and rev-vdW-DF2 by 0.30 eV (59%). A second check judged r²SCAN+rVV10's mean errors by pass marks that we fixed beforehand. Its measurements are mostly of small molecules, and its desorptions mostly of weakly bound ones, near 200 K. The 55 free-energy barriers to desorption from metals were 22% off, mostly too high, which passes, but is no better than guessing one value for all (rev-vdW-DF2 was 30% off, mostly too low, and misses). Without Au and Ag r²SCAN+rVV10's error is 32%, which would miss. The 31 on bare oxides and graphite were 18% off, which passes (rev-vdW-DF2 was 29% off, and misses). The 20 prefactors of desorption were 1.5 decades off, mostly too high, which only just passes, but is no better than guessing one value for all. The 16 free-energy barriers to a first reaction on metals were 26% off, mostly too low, which misses (rev-vdW-DF2 was 26% off, mostly too low, and misses). The 14 free-energy barriers to a layer's decomposition on metals were 51% off, mostly too high, which misses, and is no better than guessing one value for all (rev-vdW-DF2 was 50% off, and misses). The worst was four times too high, in a perfect layer that left its fragments no free site, and 3 more layers gave no value. The 10 chances that a precursor reacts at a collision were 4.2 decades off, too high in 8, which misses, and is no better than guessing one value for all (rev-vdW-DF2 was 4.0 decades off, too high in 8, and misses). About half of those references are our estimates from the dose that saturates a face, whereas the calculation is for its best site. The 12 chances that H₂ or CH₄ reacts at a collision with a metal were 1.6 decades off, too high in 12, which passes (rev-vdW-DF2 was 1.0 decades off, too high in 10, and passes). The 43 full layers' densities were 27% off, which misses. On metals the outcome was right for 42 of 43 molecules that react on heating, and 18 of 27 that leave whole, which misses. Another 5 of its slowest cases hadn't ended. No rate was checked for a precursor of Mo, Ru or Hf, on a native oxide, or for any precursor on a layer.", "Of 30 random early layers that were searched again, twice as hard and from another seed, 28 (nine on conductors) were compared in r²SCAN+rVV10, as the other two had since been given another form. The full layer's count changed in 10 (36%), by one molecule in seven and by two in three, so its density is rough. At the same coverage the mean energy of adding moved by 0.05 eV on average (4% of its mean size), either way. The first molecule's moved by over 0.1 eV in five, and by 0.69 eV (32%) at most.", "Every molecule takes one form, that of the first on the clean face, and counts only if it lies about as close to the face as that. Later reactions, such as further bonds to the face or cross-links, are left out, as are the barriers to adding each molecule. The cell holds a whole number of molecules, so the density comes in steps of 0.60 per nm². A real layer has disorder and gaps that so small a cell can't show.", "Energies are electronic ones, extrapolated to no smearing, with no zero-point, thermal or entropy terms and no spin–orbit coupling. They hold for this slab and coverage, and the slab's size wasn't varied for this case.", "These are calculated steps on ideal slabs, and no forecast of whether or where a film grows, even where the methods agree. A rule that we built on such steps called 22 of 50 published cases of selective deposition rightly (44%), where always saying “no selectivity” gets 25."], "coverages": {"about": "An energy of adding is the equation's, for each molecule that was added since the row before, and is negative where that is favourable. Heights are those of each molecule's top atom above the clean face's four highest heavy atoms. The hidden share and the widest opening (a circle's diameter) are of the molecules' van der Waals spheres, seen from straight above. The spacing is the mean distance to the nearest molecule's foot. Charges are Bader's, for each molecule's largest fragment. All but the energies are r²SCAN+rVV10's.", "in_order": [{"molecules": 0, "per_nm2": 0.0, "dipole_e_Å": 0.0, "work_function_eV": 5.81}, {"molecules": 1, "per_nm2": 0.6, "energy_of_adding_eV": {"r²SCAN+rVV10": -1.65, "rev-vdW-DF2": -1.4, "optB88-vdW": -1.38, "RPBE": -0.37}, "bonds_to_the_face": {"C–Pt": {"for_each_molecule": 1.0, "mean_Å": 1.97}, "N–Pt": {"for_each_molecule": 1.0, "mean_Å": 2.03}}, "heights_Å": [5.3], "spacing_Å": 13.9, "hidden_share": 0.13, "widest_opening_Å": 10.7, "charge_e": 0.04, "dipole_e_Å": 0.87, "work_function_eV": 4.87}, {"molecules": 2, "per_nm2": 1.2, "bonds_to_the_face": {"C–Pt": {"for_each_molecule": 1.0, "mean_Å": 1.97}, "N–Pt": {"for_each_molecule": 1.0, "mean_Å": 2.03}}, "heights_Å": [5.3, 5.3], "spacing_Å": 4.7, "hidden_share": 0.26, "widest_opening_Å": 7.5, "charge_e": 0.0, "dipole_e_Å": 1.48, "work_function_eV": 4.21}, {"molecules": 3, "per_nm2": 1.8, "bonds_to_the_face": {"C–Pt": {"for_each_molecule": 1.0, "mean_Å": 1.97}, "N–Pt": {"for_each_molecule": 1.0, "mean_Å": 2.04}}, "heights_Å": [5.3, 5.3, 5.3], "spacing_Å": 4.6, "hidden_share": 0.39, "widest_opening_Å": 6.8, "charge_e": -0.04, "dipole_e_Å": 1.94, "work_function_eV": 3.72}, {"molecules": 4, "per_nm2": 2.4, "bonds_to_the_face": {"C–Pt": {"for_each_molecule": 1.0, "mean_Å": 1.96}, "N–Pt": {"for_each_molecule": 1.0, "mean_Å": 2.04}}, "heights_Å": [5.3, 5.3, 5.3, 5.3], "spacing_Å": 4.7, "hidden_share": 0.52, "widest_opening_Å": 6.7, "charge_e": -0.07, "dipole_e_Å": 2.3, "work_function_eV": 3.34}, {"molecules": 5, "per_nm2": 3.0, "bonds_to_the_face": {"C–Pt": {"for_each_molecule": 1.0, "mean_Å": 1.96}, "N–Pt": {"for_each_molecule": 1.0, "mean_Å": 2.04}}, "heights_Å": [5.2, 5.3, 5.3, 5.3, 5.3], "spacing_Å": 4.4, "hidden_share": 0.65, "widest_opening_Å": 3.3, "charge_e": -0.09, "dipole_e_Å": 2.57, "work_function_eV": 3.04}, {"molecules": 6, "per_nm2": 3.6, "bonds_to_the_face": {"C–Pt": {"for_each_molecule": 1.0, "mean_Å": 1.96}, "N–Pt": {"for_each_molecule": 1.0, "mean_Å": 2.05}}, "heights_Å": [5.3, 5.3, 5.3, 5.3, 5.3, 5.3], "spacing_Å": 4.4, "hidden_share": 0.78, "widest_opening_Å": 1.8, "charge_e": -0.11, "dipole_e_Å": 2.79, "work_function_eV": 2.82}, {"molecules": 7, "per_nm2": 4.2, "is": "the full layer", "bonds_to_the_face": {"C–Pt": {"for_each_molecule": 1.1, "mean_Å": 2.0}, "N–Pt": {"for_each_molecule": 1.0, "mean_Å": 2.05}}, "heights_Å": [5.2, 5.2, 5.3, 5.3, 5.3, 5.3, 5.4], "spacing_Å": 4.1, "hidden_share": 0.87, "widest_opening_Å": 1.8, "charge_e": -0.15, "dipole_e_Å": 2.88, "work_function_eV": 2.72}, {"molecules": 8, "per_nm2": 4.8, "is": "one more than the full layer", "bonds_to_the_face": {"C–Pt": {"for_each_molecule": 1.2, "mean_Å": 2.02}, "N–Pt": {"for_each_molecule": 1.0, "mean_Å": 2.05}}, "heights_Å": [5.2, 5.3, 5.3, 5.3, 5.3, 5.3, 5.4, 5.5], "spacing_Å": 4.2, "hidden_share": 0.94, "widest_opening_Å": 1.1, "charge_e": -0.17, "dipole_e_Å": 2.97, "work_function_eV": 2.62}]}, "full_layer": {"criterion": "By our own criterion the layer is full once further molecules would each gain over 1.1 eV less than the first, on average. That is, roughly and within bounds of our own, how much more weakly a molecule could bind and still be taken up and stay at 200 °C.", "molecules": 7, "per_nm2": 4.2, "count_by_each_method_among_the_listed_coverages": {"r²SCAN+rVV10": 7, "rev-vdW-DF2": 7, "optB88-vdW": 7, "RPBE": 6}}, "values": [{"quantity": "the energy of adding the first molecule", "eV": {"r²SCAN+rVV10": -1.65, "rev-vdW-DF2": -1.4, "optB88-vdW": -1.38, "RPBE": -0.37}, "agreement": "The slab's 3 methods with dispersion agree on the sign, and span 0.27 eV, or 16% of r²SCAN+rVV10's value. RPBE, without dispersion, has the same sign as r²SCAN+rVV10."}, {"quantity": "the mean energy of adding a molecule, up to the full layer", "eV": {"r²SCAN+rVV10": -1.31, "rev-vdW-DF2": -1.06, "optB88-vdW": -1.08, "RPBE": 0.28}, "agreement": "The slab's 3 methods with dispersion agree on the sign, and span 0.25 eV, or 19% of r²SCAN+rVV10's value. RPBE, without dispersion, has the opposite sign to r²SCAN+rVV10."}], "notes": ["On a 3×3 mesh of k-points, r²SCAN+rVV10 moves the first molecule's energy by +0.05 eV (3%).", "On a 3×3 mesh of k-points, r²SCAN+rVV10 moves the full layer's mean energy by +0.00 eV (0%)."], "structure": {"about": "The full layer as r²SCAN+rVV10 relaxed it, in Å, without the hydrogens on carbon. The vacuum lies along +z.", "cell_in_the_plane": [[13.88, 0.0], [-6.94, 12.02]], "molecules": ["C -3.05 10.73 17.16; C -2.63 11.23 15.94; C -3.05 10.61 14.76; N -3.83 9.50 14.83; C -4.25 9.02 16.00; C -3.89 9.62 17.20", "C 0.70 6.88 17.14; C 0.46 6.23 15.94; C 0.56 6.94 14.74; N 1.00 8.22 14.78; C 1.21 8.88 15.93; C 1.04 8.23 17.14", "C 4.93 9.24 17.15; C 4.35 8.77 15.98; C 4.63 9.40 14.76; N 5.41 10.51 14.78; C 6.04 10.93 15.89; C 5.82 10.31 17.10", "C 2.98 3.83 17.03; C 3.53 4.31 15.85; C 3.50 3.52 14.70; N 2.93 2.29 14.77; C 2.38 1.81 15.89; C 2.39 2.56 17.06", "C 10.89 5.88 17.17; C 11.23 6.44 15.94; C 10.83 5.80 14.77; N 10.12 4.65 14.84; C 9.77 4.13 16.01; C 10.14 4.71 17.21", "C 6.74 6.29 16.89; C 6.91 6.85 15.64; C 6.99 6.02 14.49; N 6.90 4.66 14.70; C 6.69 4.12 15.90; C 6.62 4.91 17.04", "C 9.16 0.68 17.09; C 8.47 0.74 15.89; C 9.14 1.13 14.71; N 10.47 1.37 14.78; C 11.14 1.35 15.94; C 10.52 1.01 17.12"], "atoms_of_the_face_that_they_are_bonded_to": "Pt 0.07 6.39 12.92; Pt 2.81 1.51 12.88; Pt 4.16 3.97 12.90; Pt 5.57 6.43 12.90; Pt -2.72 11.16 12.91; Pt 6.95 3.81 12.88; Pt 8.27 6.44 12.89; Pt 8.36 1.50 12.95; Pt 9.75 4.00 12.89; Pt -2.73 6.37 12.93; Pt 1.41 8.81 12.87; Pt 11.20 1.63 12.89; Pt 4.19 8.81 12.95; Pt 5.62 11.21 12.86; Pt -4.14 8.78 12.93"}, "run_times": ["search for a layer's packing with the learned potential PET-MAD and D3(BJ), 10 runs (110 to 200 atoms): 247 to 633 s each on 32 vCPUs (Intel Xeon).", "r²SCAN+rVV10 relaxation, with the learned potential PET-MAD choosing the steps, 3 runs (100 to 160 atoms): 79 to 288 s each on 16 vCPUs (AMD EPYC).", "r²SCAN+rVV10 single point, with a search for lower electronic states, 12 runs (100 to 190 atoms): 1,229 to 12,489 s each on 16 vCPUs (AMD EPYC, Intel Xeon).", "anneals by molecular dynamics, and relaxations with a learned potential, and not DFT, 9 runs (110 to 190 atoms): 96 to 188 s each on one shared H100.", "r²SCAN+rVV10 start of a relaxation, with the learned potential PET-MAD choosing the steps, 45 runs (110 to 190 atoms): 223 to 1,946 s each on 16 vCPUs (AMD EPYC, Intel Xeon).", "r²SCAN+rVV10 relaxation of a molecule in the DFT code, with the learned potential PET-MAD choosing the steps, 2 runs (2 to 11 atoms): 24 to 57 s each on 8 vCPUs (AMD EPYC, Intel Xeon).", "r²SCAN+rVV10 single point of a molecule in the DFT code, with a search for lower electronic states, 2 runs (2 to 11 atoms): 29 to 44 s each on 8 vCPUs (AMD EPYC).", "search for a layer's weakest molecule with the learned potential PET-MAD and D3(BJ) (170 atoms): 75 s on 16 vCPUs (AMD EPYC).", "rev-vdW-DF2 single point, with a search for lower electronic states, 10 runs (100 to 180 atoms): 765 to 4,401 s each on 16 vCPUs (AMD EPYC, Intel Xeon).", "optB88-vdW single point, with a search for lower electronic states, 10 runs (100 to 180 atoms): 764 to 3,671 s each on 16 vCPUs (AMD EPYC, Intel Xeon).", "RPBE single point, with a search for lower electronic states, 10 runs (100 to 180 atoms): 636 to 2,069 s each on 16 vCPUs (AMD EPYC, Intel Xeon).", "rev-vdW-DF2 single point of a molecule in the DFT code, with a search for lower electronic states, 2 runs (2 to 11 atoms): 18 to 25 s each on 8 vCPUs (AMD EPYC).", "optB88-vdW single point of a molecule in the DFT code, with a search for lower electronic states, 2 runs (2 to 11 atoms): 18 to 25 s each on 8 vCPUs (AMD EPYC).", "RPBE single point of a molecule in the DFT code, with a search for lower electronic states, 2 runs (2 to 11 atoms): 11 to 15 s each on 8 vCPUs (AMD EPYC).", "r²SCAN+rVV10 single point, with a search for lower electronic states, 3 runs (100 to 170 atoms): 1,265 to 7,811 s each on 32 vCPUs (AMD EPYC, Intel Xeon)."]}